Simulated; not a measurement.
{"formula": "TiTa3S6", "space_group": "P6_322", "property": "relaxed structure and formation energy", "method": {"name": "r²SCAN", "program": "dft", "known_error": "On compounds other than oxides and halides in our tests, it missed measured formation enthalpies by 0.06 eV per atom and volumes by 1.6% on average. Its competing phases and elements may have used any of our builds. Put on one zero, their energies agreed within 0.13 meV per atom in nine of ten, but about one magnetic run in fifty ended in another state."}, "notes": ["A learned potential took the relaxation's first steps, and DFT finished it. No distortion of lower symmetry was looked for, except any that an order of spins or orbitals brings, so the crystal may be unstable against one.", "The values with spin–orbit coupling rest on a further run, with no atom moved and the spins started along c. All the others leave it out.", "The hull is built from a list of measured and predicted phases of these elements, in the same method. Most of those were relaxed by a learned potential and then loosely by DFT, which in a few left the potential's cell as it was.", "In our tests the cohesive energies of 22 transition metals missed by 0.4 eV per atom on average, and a compound carries its elements' errors in proportion.", "The states at the Fermi level are averaged over about 0.1 eV.", "A label such as Ta1 counts that element's sites, in the structure's order.", "The formation energy is relative to ω-Ti (lower in r²SCAN than its usual form), bcc Ta and orthorhombic S₈.", "Our list of phases has no other structure of this formula, so none was compared.", "Without a U, r²SCAN can turn an insulating sulfide or selenide with moments into a metal, as r²SCAN did GaV₄S₈ in our tests, though most such metals had no gap in HSE06 either.", "r²SCAN can give a metal moments that are too large, or that the real one lacks, and can choose the wrong order."], "caution": "Some of these results are doubtful; see the notes after them.", "structure": {"cell": {"a": 5.756, "c": 12.579}, "sites": [["Ti", "2c", "1/3", "2/3", 0.25], ["Ta", "2a", 0, 0, 0], ["Ta", "4f", "1/3", "2/3", 0.5018], ["S", "12i", 0.0014, 0.3331, 0.125]], "relaxed_in": "r²SCAN", "before_relaxation": {"source": "a guess, made by putting other elements into another crystal's structure, and relaxing or resizing it with learned potentials", "space_group": "P6_322", "cell": {"a": 5.776, "c": 12.402}, "sites": [["Ti", "2c", "1/3", "2/3", 0.25], ["Ta", "2a", 0, 0, 0], ["Ta", "4f", "1/3", "2/3", 0.5014], ["S", "12i", 0.0003, 0.3326, 0.127]]}}, "values": {"formation_energy_eV_per_atom": -1.408, "energy_above_hull_meV_per_atom": 0, "cohesive_energy_eV_per_atom": 6.04, "band_gap_eV": 0.0, "states_at_fermi_level_per_eV_per_atom": 0.08, "unenhanced_sommerfeld_coefficient_mJ_per_K2_per_mol_of_atoms": 0.19, "density_g_per_cm3": 7.2, "volume_Å3_per_atom": 18.05, "magnetic_order": "ferromagnetic", "kind_of_order_is_decided_in_this_method": false, "net_moment_μB_per_formula_unit": 1.02, "formation_energy_with_spin_orbit_eV_per_atom": -1.402, "band_gap_with_spin_orbit_eV": 0.0, "states_at_fermi_level_with_spin_orbit_per_eV_per_atom": 0.08, "dimensions_of_bonding": 3, "is_polar": false, "nearest_neighbours_Å": {"Ta–S": 2.47, "Ti–S": 2.48}, "neighbours": {"Ti": "6 S at 2.48 Å and 2 Ta at 3.17 Å [TiS₆ octahedron, angles 84 to 96°]", "Ta1": "6 S at 2.48 Å and 6 Ta at 3.32 Å [TaS₆ trigonal prism]", "Ta2": "6 S (3 at 2.47 and 3 at 2.49 Å), 1 Ti at 3.17 Å and 6 Ta at 3.32 Å [TaS₆ trigonal prism]", "S": "3 Ta (1 at 2.47, 1 at 2.48 and 1 at 2.49 Å) and 1 Ti at 2.48 Å"}, "lowest_mixture_of_other_formulas": [{"formula": "TiTa4S8", "space_group": "P6_3/mmc", "share_of_atoms": 0.9, "formation_energy_eV_per_atom": -1.374, "structure_is_by_analogy": true}, {"formula": "TiS", "space_group": "P-6m2", "share_of_atoms": 0.061, "formation_energy_eV_per_atom": -1.651, "structure_is_from": "the Materials Project"}, {"formula": "Ta3S2", "space_group": "Aem2", "share_of_atoms": 0.038, "formation_energy_eV_per_atom": -0.88, "structure_is_from": "the Materials Project"}], "energy_above_that_mixture_meV_per_atom": -36}, "notes_on_the_results": {"notes": ["Through its 6 S, Ti shares faces with 2 Ta, and corners with 12 Ta. Through its 6 S, Ta1 shares edges with 6 Ta, and corners with 6 Ti. Through its 6 S, Ta2 shares a face with 1 Ti, edges with 6 Ta, and corners with 3 Ti.", "The relaxed crystal is itself among the listed phases, one built by analogy with a form of TiNb₃S₆.", "The magnetic order is undecided, since the lowest states are too close to rank with confidence.", "It has no gap, as the valence and conduction bands overlap, by at least 0.32 eV.", "With spin–orbit coupling it has no gap, as the valence and conduction bands, of both spins together, overlap by at least 0.34 eV. Without it there is none, as they overlap by at least 0.32 eV. The two overlaps come from different k-points, so a change in them needn't all be the coupling's."]}, "run_times": {"relaxation_and_ground_state": ["The learned potential PET-MAD, first guess at the structure, which DFT may not use (20 atoms): 16 s on 4 vCPUs (AMD EPYC).", "r²SCAN single point, 3 runs (20 atoms, spin-polarised): from 28 s (50 k-points, light settings) to 54 s (108 k-points, light settings) on 4 vCPUs, summing to 2.1 min.", "r²SCAN single point, 4 runs (spin-polarised): from 20 s (20 atoms, 144 k-points, light settings) to 50 s (20 atoms, 324 k-points) on 16 vCPUs (AMD EPYC), summing to 2.5 min.", "r²SCAN relaxation (20 atoms, 147 k-points, spin-polarised, 6 steps): 2.1 min on 16 vCPUs (AMD EPYC).", "r²SCAN single point, 3 runs (20 atoms, light settings): from 11 s (108 k-points) to 37 s (50 k-points, spin-polarised) on 4 vCPUs (AMD EPYC), summing to 80 s.", "r²SCAN single point, 11 runs (spin-polarised): from 16 s (20 atoms, 108 k-points, light settings) to 2.7 min (40 atoms, 120 k-points) on 16 vCPUs (AMD EPYC), summing to 10 min.", "r²SCAN relaxation, 3 runs (spin-polarised): from 51 s (20 atoms, 252 k-points, 2 steps) to 1.7 min (40 atoms, 60 k-points, 5 steps) on 16 vCPUs (AMD EPYC), summing to 3.5 min.", "r²SCAN single point with band energies, 2 runs (20 atoms, 252 k-points, spin-polarised): 41 s (bands at 8 k-points) and 69 s (bands at 134 k-points) on 16 vCPUs (AMD EPYC).", "r²SCAN single point with density of states (20 atoms, 75 k-points, 600-point k-mesh for the density of states, spin-polarised): 42 s on 16 vCPUs (AMD EPYC).", "r²SCAN+SOC single point with density of states (20 atoms, 75 k-points, 600-point k-mesh for the density of states): 3.3 min on 16 vCPUs (AMD EPYC).", "r²SCAN+SOC single point with band energies (20 atoms, 75 k-points, bands at 14 k-points): 64 s on 16 vCPUs (AMD EPYC).", "Together these used 7.0 vCPU-hours."]}}